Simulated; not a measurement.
{"formula": "YCuGe", "space_group": "P6_3/mmc", "property": "band gap", "method": {"name": "HSE06, without phonons or spin–orbit coupling", "program": "dft", "known_error": "In our tests HSE06 closed several narrow gaps, of up to 0.3 eV, and an optical one of 0.75 eV. A zero can also be false where the real crystal has a lower symmetry."}, "caution": "The crystal's structure or ground state is in some doubt; see the notes after the results.", "structure": {"cell": {"a": 4.18, "c": 7.583}, "sites": [["Y", "2a", 0, 0, 0], ["Cu", "2c", "1/3", "2/3", 0.25], ["Ge", "2d", "1/3", "2/3", 0.75]], "relaxed_in": "r²SCAN", "starting_structure": "a calculated one from the Alexandria database"}, "values": {"band_gap_eV": 0.0}, "ground_state": {"method": "r²SCAN", "program": "dft", "energy_above_hull_meV_per_atom": 0, "band_gap_eV": 0.0, "magnetic_order": "none"}, "notes_on_the_results": {"notes": ["The remaining notes are on the crystal's structure and ground state.", "The crystal's relaxation began in space group P6_3mc with 6 atoms in the primitive cell, and ended within 0.03 Å of the higher symmetry of space group P6_3/mmc.", "Learned potentials relaxed some other structures of this formula and put them higher, and DFT didn't calculate them, so one may still be lower."]}, "run_times": {"this_property": ["HSE06 single point with band energies (6 atoms, 196 k-points, bands at 3 k-points): 26 s on 16 vCPUs (AMD EPYC)."]}}